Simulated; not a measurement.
{"material": "amorphous As₃₈Ge₂₉Se₃₃", "nominal_atomic_percent": {"As": 38.0, "Ge": 29.0, "Se": 33.0}, "how_its_cells_were_made": "A learned potential (a NEP) cooled 6 melts of about 100 atoms (starting temperature 1200 K) at 0.7 K/ps, under 0.3 GPa, and another, PET-MAD, annealed them. VASP, in r²SCAN+rVV10 without spin, then relaxed each glass's atoms and volume at 0 K. The melts were cooled under a load, which was chosen to bring six trial glasses near their measured densities. So fast a quench leaves more disorder than a real glass has, and the composition may really crystallise or unmix.", "cell": "Number 6 of 6. One cell's values scatter about the glass's.", "atoms_in_the_cell": {"As": 38, "Ge": 29, "Se": 33}, "structure": {"method": "A learned potential's quench, last relaxed in r²SCAN+rVV10 by our DFT code.", "cubic_cell_side_angstrom": 13.808, "positions_angstrom": {"As": [[3.05, 10.57, 3.98], [5.12, 7.49, 10.58], [0.45, 10.06, 13.33], [12.8, 1.74, 11.49], [1.04, 7.35, 2.83], [10.01, 1.36, 5.56], [6.28, 5.85, 9.13], [12.77, 6.19, 3.5], [13.28, 10.35, 3.77], [3.91, 7.36, 1.17], [11.15, 3.26, 4.43], [2.07, 0.54, 1.98], [5.75, 13.28, 2.0], [0.38, 4.95, 7.21], [3.62, 12.92, 0.73], [10.04, 7.22, 10.15], [12.18, 13.17, 11.64], [8.0, 11.91, 4.81], [0.68, 1.83, 7.84], [7.65, 9.29, 7.65], [2.27, 13.09, 10.93], [5.05, 9.16, 3.74], [7.55, 3.13, 7.85], [9.87, 4.11, 8.11], [8.36, 7.03, 8.25], [1.63, 1.59, 11.46], [10.38, 9.59, 10.88], [1.3, 8.96, 4.72], [3.45, 2.6, 12.75], [10.37, 5.11, 5.94], [10.18, 8.96, 13.31], [9.18, 13.32, 3.24], [7.73, 2.23, 5.62], [10.99, 1.91, 7.77], [0.03, 13.43, 1.0], [10.64, 7.22, 2.7], [6.66, 7.88, 12.5], [5.58, 6.01, 13.67]], "Ge": [[8.95, 1.38, 9.05], [6.54, 0.04, 5.61], [5.73, 9.42, 9.21], [0.8, 13.3, 8.8], [7.45, 4.75, 0.92], [6.25, 13.07, 9.62], [2.28, 5.33, 3.75], [9.1, 11.92, 1.23], [5.02, 2.19, 8.98], [9.63, 5.06, 3.55], [12.79, 9.09, 11.55], [6.39, 11.13, 3.11], [8.45, 6.36, 11.81], [5.67, 8.81, 6.11], [0.17, 5.65, 10.98], [8.92, 1.41, 13.28], [3.78, 5.02, 11.82], [12.81, 1.72, 0.13], [2.09, 13.63, 4.49], [0.53, 12.38, 12.56], [3.5, 5.59, 5.86], [13.22, 12.07, 5.55], [2.47, 10.78, 1.49], [2.46, 2.5, 9.35], [2.08, 2.03, 5.75], [11.54, 9.56, 5.33], [2.38, 8.94, 11.9], [2.22, 2.84, 0.99], [12.54, 6.27, 5.95]], "Se": [[11.19, 10.85, 0.65], [5.79, 0.98, 11.09], [13.36, 0.38, 4.61], [8.29, 12.97, 12.99], [5.71, 6.4, 5.97], [2.28, 4.87, 9.75], [12.6, 5.19, 8.98], [1.25, 11.69, 7.06], [7.63, 10.06, 1.39], [1.96, 6.87, 7.15], [4.01, 9.68, 7.57], [0.03, 3.75, 0.83], [4.06, 3.31, 6.33], [4.31, 9.54, 0.31], [5.59, 11.16, 10.81], [2.23, 6.63, 13.18], [12.24, 8.27, 7.18], [12.41, 12.52, 9.38], [0.62, 8.02, 10.12], [9.59, 8.66, 4.33], [3.75, 4.21, 2.21], [0.77, 3.58, 4.36], [4.87, 13.71, 7.7], [11.03, 11.62, 6.39], [6.99, 2.44, 0.49], [4.96, 0.73, 3.86], [10.63, 1.78, 1.12], [9.83, 2.28, 11.21], [12.04, 7.4, 13.16], [7.31, 5.15, 3.27], [8.49, 12.87, 8.86], [7.3, 4.53, 10.82], [9.52, 5.34, 13.73]]}}, "density": {"method": "The volume that VASP's r²SCAN+rVV10 gave after the learned potential's quench.", "known_error": "It was about 4% under the measured density in 32 chalcogenide glasses and films.", "g_per_cm3": 4.77}, "thermal_conductivity": {"method": "Calculated by the harmonic theory of Allen and Feldman, in r²SCAN+rVV10 without spin, by our plane-wave PAW DFT code. That relaxed the cell's atoms again at its volume, to 0.003 eV/Å, and found its force constants by perturbation theory, at 300 eV and Γ. They were interpolated to 4×4×4 wavevectors, with the long-ranged forces of the Born charges. A mode's diffusivity sums its couplings to the others by the heat flux, and we gave that sum's delta function a Gaussian's standard deviation of 0.46 meV, which is four spacings of the lower half of the modes. The modes have Bose–Einstein statistics, and the structure is frozen at every temperature. Anharmonicity, the long free paths of sound waves, any electrons' heat and a film's interfaces are left out.", "known_error": "It usually reads low, and it failed its check on changes. For about 35 chalcogenide glasses and films at room temperature, it gave a median of about 0.75 of the measured value, and 0.6 to 1.15 for eight in ten. Most bulk selenides read about 0.7, as did Ge₂Sb₂Te₅, the best-measured film, while one laboratory's films and two Te-rich glasses mostly read high. It followed the changes among bulk Ge–Ga–Se glasses, but among like tellurides it did worse than assuming none. Other temperatures are unchecked, and many such glasses soften or crystallise below 600 K.", "at_300_k_w_per_m_k": 0.187, "along_x_y_and_z_at_300_k_w_per_m_k": [0.166, 0.205, 0.189], "by_temperature_w_per_m_k": {"100 K": 0.164, "150 K": 0.177, "200 K": 0.182, "250 K": 0.185, "300 K": 0.187, "400 K": 0.188, "500 K": 0.189, "600 K": 0.189}}, "dielectric_response": {"method": "Perturbation theory in r²SCAN+rVV10 by our DFT code, on one shifted k-point, with the ions' part from the harmonic modes at Γ. One soft mode can dominate that part in a cell.", "known_error": "These weren't checked against measurements, and defect levels in a quenched cell's gap can inflate them. In 99 chalcogenide cells the electronic constant was a median 6% above that of a method in VASP, and the static one 9%. In this cell, the program warned that the k-points may be too few for this response.", "electronic_dielectric_constant": 11.8, "static_dielectric_constant": 18.0, "mean_born_charges_e": {"As": 0.0, "Ge": 2.04, "Se": -1.8}}, "run_times": ["r²SCAN+rVV10 relaxation, perturbation theory with a field and Allen–Feldman sums in our DFT code (100 atoms): 1,021 s on 16 vCPUs (AMD EPYC)."]}